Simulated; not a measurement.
{"formula": "Fe6BP", "space_group": "C2", "property": "electric field gradients and quadrupole couplings", "method": {"name": "r²SCAN", "program": "dft", "known_error": "In our tests on 74 crystals, none a known magnet or with a U, 83 quadrupole couplings lay typically 10% from the measured ones, but small ones can be far off, and in four salts with nearly degenerate d orbitals Fe's Mössbauer splittings were mostly 1.6 to 3 times too large."}, "notes": ["The gradients are for atoms at rest. Vzz is the tensor's principal value of largest size. A coupling is the size of eQVzz/h, for the isotope's tabulated quadrupole moment Q (Stone, IAEA, INDC(NDS)-0833, 2021). A site's number counts its element's sites in the structure's order.", "The gradients are those of the magnetic state, whose order, uneven filling of the orbitals or slight distortion can give a site a gradient or an asymmetry that the structure's symmetry forbids. Where it makes a site's atoms differ, the largest is given. An NQR line leaves out the hyperfine field of that order, which would split it.", "The remaining notes are on the crystal's structure and ground state.", "r²SCAN puts the magnetic metals Cr, Fe and Co too low in energy beside many of their compounds, so one that has been made can seem unstable, most of all where that element is among its competing phases.", "r²SCAN can give a metal moments that are too large, or that the real one lacks, and can choose the wrong order."], "caution": "Some of these results are doubtful; see the notes after them.", "structure": {"cell": {"a": 12.445, "b": 4.327, "c": 8.534, "beta": 132}, "sites": [["Fe", "4c", 0.0229, 0, 0.3802], ["Fe", "4c", 0.082, 0.2512, 0.97], ["Fe", "4c", 0.0955, 0.763, 0.1858], ["Fe", "4c", 0.1345, 0.4933, 0.6509], ["Fe", "4c", 0.1707, 0.7536, 0.9507], ["Fe", "4c", 0.2049, 0.259, 0.3995], ["B", "4c", 0.027, 0.5106, 0.3227], ["P", "4c", 0.2112, 0.9972, 0.7421]], "relaxed_in": "r²SCAN", "starting_structure": "a calculated one from the Materials Project"}, "values": {"sites": {"Fe1": {"Vzz_1e21_V_per_m2": -3.93, "asymmetry": 0.73}, "Fe2": {"Vzz_1e21_V_per_m2": 3.04, "asymmetry": 0.56}, "Fe3": {"Vzz_1e21_V_per_m2": -2.62, "asymmetry": 0.59}, "Fe4": {"Vzz_1e21_V_per_m2": -2.59, "asymmetry": 0.94}, "Fe5": {"Vzz_1e21_V_per_m2": -2.85, "asymmetry": 0.89}, "Fe6": {"Vzz_1e21_V_per_m2": -3.92, "asymmetry": 0.89}, "B": {"Vzz_1e21_V_per_m2": 0.45, "asymmetry": 0.41, "Vzz_axis": "at 75° to its shortest bond (to Fe)", "isotope": "11B", "quadrupole_coupling_size_MHz": 0.437, "highest_NQR_line_MHz": 0.225}, "P": {"Vzz_1e21_V_per_m2": 1.77, "asymmetry": 0.67}}}, "ground_state": {"method": "r²SCAN", "program": "dft", "energy_above_hull_meV_per_atom": 21, "magnetic_order": "ferromagnetic"}, "notes_on_the_results": {"notes": ["By Löwdin's projections, B's p orbital along the axis of Vzz holds 0.97 electrons, and the two across it 1.01 each on average. These counts move charge from anions to cations, so they compare only between sites with like neighbours, and to about 0.03 electron. In our tests an imbalance of under 0.2 electron followed the gradient poorly.", "At Fe1, Fe2, Fe3, Fe4, Fe5, Fe6 and P, a coarser mesh of k-points may change the gradient by up to a quarter, or by 0.04 × 10²¹ V/m² where it is small.", "Where the asymmetry is near 1, Vzz's sign and axis say little."]}, "run_times": {"this_property": ["r²SCAN single point with electric field gradients, 2 runs (16 atoms, spin-polarised): 2.4 min (576 k-points) and 5.0 min (1,176 k-points) on 16 vCPUs (AMD EPYC).", "r²SCAN single point (16 atoms, 576 k-points, spin-polarised): 3.0 min on 16 vCPUs (AMD EPYC).", "Together these used 2.8 vCPU-hours."]}}